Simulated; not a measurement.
{"formula": "Cs2VBr5Cl", "space_group": "Fmm2", "property": "refractive index and optical absorption", "method": {"name": "r²SCAN+U+rVV10 by independent particles, moved to HSE06's gap, without excitons, local fields, phonons or spin–orbit coupling", "program": "dft", "known_error": "We have no test on magnets, and in our tests on 54 other crystals with direct gaps over 1.2 eV, it missed the refractive index measured below the gap by 3% on average."}, "notes": ["HSE06 can hold up moments and open a false gap in a compound that is really a metal, as many with one d electron or a mixed valence are.", "The onsets share the error of HSE06's gap. In our tests on 44 magnetic insulators of 3d metals, HSE06 missed the measured gap, mostly an edge of absorption, by 0.7 eV on average, and was usually too wide.", "Coordinates of k are in the reciprocal axes of the conventional cell.", "The remaining notes are on the crystal's structure and ground state.", "In our tests on five chlorides and bromides, the gap in r²SCAN with a U was up to 1.5 eV too narrow.", "r²SCAN+U+rVV10 can choose the wrong magnetic order, or give one to a crystal that really has none.", "A U can give moments to a compound with one d electron that really has none, as it does the metal SrVO₃, and VO₂, whose ions really pair.", "With a U, an order of the d orbitals can distort a crystal far more than it really does."], "caution": "Some of these results are doubtful; see the notes after them.", "values": {"refractive_index_at_long_wavelengths": 2.06, "electronic_permittivity": 4.23, "refractive_index_at_589_nm": 2.58, "refractive_index_at_589_nm_by_polarisation": {"along a": 2.67, "along b": 2.64, "along c": 2.41}, "birefringence_at_long_wavelengths": 0.049, "birefringence_at_589_nm": 0.268, "abbe_number": null, "onset_of_direct_absorption_at_1_per_μm_eV": 1.88, "onset_above_band_gap_eV": 0.25, "onset_of_direct_absorption_at_10_per_μm_eV": 2.15, "direct_absorption_at_589_nm_per_μm": 5.5, "efficiency_of_an_ideal_solar_cell_0.5_μm_thick_by_direct_absorption_percent": 21.6}, "structure": {"cell": {"a": 10.457, "b": 10.623, "c": 10.46}, "sites": [["Cs", "8b", 0.25, 0.25, 0], ["V", "4a", 0, 0, 0.2475], ["Br", "4a", 0, 0, 0.4852], ["Br", "8c", 0, 0.2363, 0.2497], ["Br", "8d", 0.238, 0, 0.2502], ["Cl", "4a", 0, 0, 0.0277]], "relaxed_in": "r²SCAN+U+rVV10 (U = 1 eV on V)", "starting_structure": "a calculated one from the Alexandria database"}, "ground_state": {"method": "r²SCAN+U+rVV10", "program": "dft", "energy_above_hull_meV_per_atom": 8, "magnetic_order": "ferromagnetic", "kind_of_order_is_decided_in_this_method": false}, "notes_on_the_results": {"notes": ["Every transition is moved up by 0.90 eV, which makes the least direct gap 1.77 eV, as in HSE06. The band gap in HSE06 is 1.62 eV, and without a phonon or the flip of a spin nothing is absorbed between the two.", "The transition across r²SCAN+U+rVV10's least direct gap, at the zone-boundary point k = (0, 1, 0), is weak: its Kane energy 2|p|²/m is 0.04 eV, as a mean over polarisations (0.01 along a, 0.00 along b and 0.11 along c). That is summed over the 2 transitions within about 0.03 eV of the lowest. No transition at that point up to 3.0 eV higher has a mean Kane energy of 1 eV.", "Some polarisation reaches 1 per μm at 1.81 eV, and at 1.98 eV all of them do, a spread of 0.16 eV. By axis, it is first reached at 1.93 eV along a, 1.98 eV along b and 1.82 eV along c.", "Up to 9 eV, the mean ε₂, smoothed by 0.1 eV, has 5 peaks, of which the lowest in energy and the most prominent are 2.2 at 2.3 eV, 2.1 at 3.1 eV, 3.1 at 4.5 eV and 2.2 at 6.4 eV.", "Light of 589 nm lies above the direct gap, so the index there is the real part of a complex one, which we haven't tested and which can change fast with the wavelength. The mean index doesn't rise from 656 nm to 486, where it is 2.36 and 2.04, so it has no Abbe number.", "Sunlight (AM1.5G) offers 24.8 mA/cm² above the band gap of 1.62 eV, of which a film 500 nm thick on a mirror, with no reflection at its front, absorbs 17.8 by direct transitions. With only the radiative loss of a perfect absorber with that gap, a film's efficiency would be 21.6%. That is as uncertain as the absorption near the edge.", "The shift exceeds the gap that it corrects, so the strength of the absorption near the edge is uncertain. Where that absorption is strong, the index is uncertain too, even at long wavelengths. In a magnet one shift for all transitions is crude, and those within an ion's own shell, which colour many such crystals, are missing.", "The order of its spins splits polarisations that the given structure makes alike, so the spread of the onsets is unsure, and the birefringence may owe something to that order.", "The remaining notes are on the crystal's structure and ground state.", "The crystal's relaxation began in space group I4mm with 9 atoms in the primitive cell, and didn't keep that symmetry.", "The magnetic order is undecided, since the lowest states are too close to rank with confidence. The spins lie 7.4 Å or more apart and hardly couple, so they would be paramagnetic at all but the lowest temperatures.", "The gap depends on the order: in r²SCAN+U+rVV10 and on the same k-points, another state, with opposed spins and no net moment, has a gap that is 0.14 eV wider."]}, "run_times": {"this_property": ["HSE06 single point with band energies (9 atoms, 3×3×3 k-mesh, bands at 5 k-points, spin-polarised): 39 s on 16 vCPUs (AMD EPYC).", "r²SCAN+U+rVV10 single point with independent-particle optics (9 atoms, 128 k-points, 93 bands, k·p interpolation between the k-points, spin-polarised): 40 s on 16 vCPUs (AMD EPYC).", "r²SCAN+U+rVV10 single point with independent-particle optics (9 atoms, 128 k-points, 1 k-point for the optics, 21 empty bands, spin-polarised): 44 s on 16 vCPUs (AMD EPYC).", "Together these used 33 vCPU-minutes."]}}